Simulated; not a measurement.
{"formula": "MgSbS2Br", "space_group": "C2/m", "property": "spin–orbit splittings at the band edges", "method": {"name": "r²SCAN with spin–orbit coupling", "program": "dft", "known_error": "In our tests on 11 semiconductors with no atom heavier than tellurium, r²SCAN's split-off energies were typically 5% under the measured ones (in Carrier and Wei, arXiv:cond-mat/0403409), while its gaps are usually too narrow, and its spin splittings have had only one test against measurement (Sakano et al., arXiv:1205.3005)."}, "notes": ["The bands, and so the gap, were made self-consistent with spin–orbit coupling, with no atom moved.", "The crystal has an inversion, which with time reversal keeps every level twofold, so no band's spins are split.", "Coordinates of k are in the reciprocal axes of the conventional cell.", "The remaining notes are on the crystal's structure and ground state.", "The gap in r²SCAN+rVV10 is typically 20 to 30% too narrow, by our tests."], "structure": {"cell": {"a": 12.613, "b": 3.835, "c": 9.605, "beta": 91.29}, "sites": [["Mg", "2a", 0, 0, 0], ["Mg", "2c", 0, 0, 0.5], ["Sb", "4i", 0.2926, 0, 0.1909], ["S", "4i", 0.0736, 0, 0.7568], ["S", "4i", 0.3608, 0, 0.9508], ["Br", "4i", 0.3671, 0, 0.5674]], "relaxed_in": "r²SCAN+rVV10", "starting_structure": "a calculated one, made by putting other elements into a structure from the Materials Project or the Crystallography Open Database and relaxing it with the learned potential PET-OMat"}, "values": {"r²SCAN_gap_without_the_coupling_eV": 2.21, "r²SCAN_gap_with_the_coupling_eV": 2.15, "valence_top_at": "near k = (0.19, 0, −0.48)", "conduction_bottom_at": "near k = (0.75, 0, 0.04)", "valence_spin_splitting_meV": 0, "valence_spin_splitting_coefficient_α_eV_Å": 0, "conduction_spin_splitting_meV": 0, "conduction_spin_splitting_coefficient_α_eV_Å": 0}, "ground_state": {"method": "r²SCAN+rVV10", "program": "dft", "energy_above_hull_meV_per_atom": 0, "magnetic_order": "none"}, "notes_on_the_results": {"notes": ["Without the coupling, neither edge is a threefold level that lies clear of the other bands, so no split-off energy is given."]}, "run_times": {"this_property": ["r²SCAN single point, 2 runs (10 atoms): 7 s (40 k-points) and 13 s (160 k-points) on 4 vCPUs (AMD EPYC).", "r²SCAN single point with band energies (10 atoms, 40 k-points, bands at 105 k-points): 11 s on 16 vCPUs (AMD EPYC).", "r²SCAN single point with band energies, 2 runs (10 atoms, 40 k-points): 8 s (bands at 22 k-points) and 9 s (bands at 33 k-points) on 4 vCPUs (AMD EPYC).", "r²SCAN+SOC single point with band energies (10 atoms, 40 k-points, with a search for the band edges over many further k-points): 12 s on 16 vCPUs (Intel Xeon).", "Together these used 8.6 vCPU-minutes."]}}